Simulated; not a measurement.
{"formula": "CaFeInO4", "space_group": "Cmcm", "property": "effective masses", "method": {"name": "r²SCAN+U without spin–orbit coupling or phonons, as the bare bands' conductivity masses, averaged over each edge's carriers at 300 K", "program": "The DFT code and BoltzTraP2 26.3.1", "known_error": "We have no test on magnets, whose masses depend strongly on the functional and the U."}, "notes": ["A carrier's mass is the harmonic mean over directions.", "The distance to the next band is the least at one k-point, among the states within 0.1 eV of the edge.", "Spin–orbit coupling on its heavy atoms can change the masses markedly.", "The moments are held in their order, which a real crystal may have lost at 300 K. Another order, even of nearly the same energy, can halve or double a heavy mass.", "Values are capped at 50 mₑ. A heavier mass is only rough, and the interpolation's noise can make it far too light.", "These masses can depend strongly on the U, and with the same U two codes differed by a quarter in one of our tests. Real carriers in such a crystal may hop as small polarons, which are left out.", "The remaining notes are on the crystal's structure and ground state.", "In our tests on oxides, the gap in r²SCAN with a U missed measured ones by 0.5 eV on average, and was about as often too wide as too narrow.", "r²SCAN+U can choose the wrong magnetic order, or give one to a crystal that really has none."], "structure": {"cell": {"a": 6.122, "b": 9.593, "c": 6.683}, "sites": [["Ca", "4a", 0, 0, 0], ["Fe", "4c", 0, 0.3526, 0.25], ["In", "4c", 0, 0.6561, 0.25], ["O", "8f", 0, 0.2432, 0.0185], ["O", "8g", 0.2291, 0.4898, 0.25]], "relaxed_in": "r²SCAN+U (U = 2.5 eV on Fe)", "starting_structure": "a calculated one from the Alexandria database"}, "values": {"electron_mass_mₑ": 0.5, "electron_masses_by_direction_mₑ": {"along a": 0.49, "along b": 0.5, "along c": 0.5}, "electron_density_of_states_mass_mₑ": 0.48, "effective_density_of_conduction_states_at_300_K_per_cm3": 8.4e+18, "distance_to_the_next_conduction_band_of_its_spin_eV": 0.53, "hole_mass_mₑ": 2.0, "hole_masses_by_direction_mₑ": {"along a": 0.83, "along b": 3.6, "along c": "over 50"}, "hole_density_of_states_mass_mₑ": 3.0, "effective_density_of_valence_states_at_300_K_per_cm3": 1.3e+20, "distance_to_the_next_valence_band_of_its_spin_eV": 0.08}, "ground_state": {"method": "r²SCAN+U", "program": "dft", "energy_above_hull_meV_per_atom": 128, "magnetic_order": "antiferromagnetic"}, "notes_on_the_results": {"notes": ["Holes: 0.83 mₑ along a, 3.59 along b and 940 along c, with a harmonic mean of 2.02. Their density-of-states mass, with all bands and valleys, is 2.95 mₑ. At the edge's own wavevector, the next band of its spin lies 0.15 eV lower. Among the states within 0.1 eV of the edge, that vertical distance falls to about 0.08 eV.", "The magnetic cell is twice as large as the crystal's primitive cell. That folds the bands, so the next band can be the same one, brought from another wavevector."]}, "run_times": {"this_property": ["r²SCAN+U single point with band energies, 5 runs (28 atoms, 96 k-points, spin-polarised): from 36 s (bands at 53 k-points) to 2.4 min (bands at 320 k-points) on 16 vCPUs (AMD EPYC), summing to 8.3 min.", "BoltzTraP2, band interpolation and Boltzmann transport (28 atoms, 16 bands, 424 irreducible k-points): 8 s on 4 vCPUs (AMD EPYC).", "Together these used 2.2 vCPU-hours."]}}